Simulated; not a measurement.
{"material": "amorphous Si₅₉Al₄₁ oxide", "family": "silicate glasses and oxynitrides", "design": {"base": "Si", "second": "Al", "second_percent": 41, "third": null, "third_percent": 0, "fourth": null, "fourth_percent": 0, "nitrogen": 0}, "nominal_atomic_percent": {"Al": 14.67, "O": 64.22, "Si": 21.11}, "method": "One cell of this glass, which learned potentials quenched from the melt and DFT then relaxed. One cell's values scatter about the glass's. Springs kept the hot anions from pairing. So fast a quench leaves more disorder than a real glass has, and the composition may really crystallise or unmix. VASP then calculated the cells in r²SCAN+rVV10 at one k-point, without spin. A cell counts as relaxed if no force is over 0.15 eV/Å. A learned potential proposes how the ions follow a strain or a field, and directions in which it slides are pinned. That can leave one cell's modulus a fifth too high. The moduli are Voigt's averages, an upper bound. Neighbours are counted within 1.32 times the cation's usual distance to its three nearest anions, and their means are over the cations. The mean bond length averages each kind of bond's median. The formation energy is from the elements' crystals and molecules, whose runs had their own cutoff and k-meshes, with no correction. The electrons' responses are plain r²SCAN's. The spectrum is of independent electrons on a finer mesh, with the empty bands raised by HSE06's shift. Tauc's line is fitted where α is 30,000 to 200,000 per cm, and no gap is given where it ends well below the cells' lowest transitions. The index is at 633 nm, from ε∞ in a finite field, with that spectrum's dispersion.", "check_against_measurements": {"summary": "Against measurements on dense films and bulk glasses of oxides and oxynitrides, this method's mean error, and its root-mean-square error in a change, were: density 1% low and 5% (45 cases); Young's modulus 18% low and 21% (29 cases); index 1% high and 3% (34 cases); dielectric constant κ 3% low and 37% (76 cases); Tauc gap 13% low and 23% (31 cases, and 1 with no value). Over amorphous materials of all sorts, they were 1% high and 2% for 50 bond lengths, and 1% high and 13% for 53 coordination numbers. No formation energy or thermal conductivity was compared.", "properties": {"density": {"bar": "met", "least_change_taken_as_resolved": "12%"}, "Young's modulus": {"bar": "missed, with an error in a change of 21% (23% among films), against a bar of 11% and 64% for predicting no change", "least_change_taken_as_resolved": "26%"}, "refractive index": {"bar": "missed, with an error in a change of 4.1% among films, against a bar of 3.5% and 19% for predicting no change", "least_change_taken_as_resolved": "7%"}, "dielectric constant κ": {"bar": "missed, with an error in a change of 37% (45% among films), against a bar of 15% and 90% for predicting no change", "least_change_taken_as_resolved": "45%"}, "Tauc gap": {"bar": "missed, with an error in a change of 23%, against a bar of 9% and 39% for predicting no change", "least_change_taken_as_resolved": "26%"}, "mean bond length": {"bar": "missed, with an error in a change of 2.7% among films, against a bar of 2% and 22% for predicting no change", "least_change_taken_as_resolved": "4%"}, "mean coordination number": {"bar": "missed, with an error in a change of 13% (15% among films), against a bar of 10% and 69% for predicting no change", "least_change_taken_as_resolved": "17%"}}}, "atoms_in_the_cell": {"Al": 16, "O": 66, "Si": 21}, "density_g_per_cm3": 2.307, "youngs_modulus_gpa": 74.403, "mean_coordination": 4.054, "mean_bond_length_angstrom": 1.688, "formation_energy_ev_per_atom": -3.024, "static_dielectric_constant": 4.422, "refractive_index": 1.493, "tauc_gap_ev": 6.647, "bulk_modulus_gpa": 47.953, "shear_modulus_gpa": 29.967, "electronic_dielectric_constant": 2.203, "hse06_gap_between_levels_at_gamma_ev": 5.949, "failures": [], "structure_from_the_learned_potential": {"cubic_cell_side_angstrom": 11.442, "positions_angstrom": {"Al": [[9.263, 9.82, 6.058], [4.057, 1.908, 8.557], [5.816, 4.574, 3.941], [10.939, 5.574, 4.96], [7.775, 1.816, 4.504], [8.217, 3.961, 5.879], [2.452, 8.85, 1.9], [5.33, 7.446, 4.697], [1.756, 5.497, 1.381], [10.686, 10.169, 3.877], [8.843, 4.22, 3.021], [4.781, 4.462, 1.131], [7.172, 10.136, 4.449], [5.188, 7.145, 8.553], [6.737, 6.493, 2.147], [8.13, 6.929, 9.538]], "O": [[2.102, 4.452, 2.702], [2.811, 4.336, 6.928], [10.194, 0.293, 10.501], [8.945, 9.813, 4.276], [11.189, 8.681, 7.959], [1.135, 2.246, 6.709], [8.613, 2.19, 6.11], [10.147, 7.769, 1.213], [6.929, 3.092, 9.384], [9.45, 11.29, 6.889], [7.31, 9.691, 6.221], [5.706, 9.185, 4.008], [0.719, 11.116, 7.411], [9.026, 8.16, 6.786], [4.159, 0.672, 0.588], [6.943, 7.727, 8.301], [4.424, 8.501, 7.808], [8.144, 7.908, 10.89], [7.66, 0.766, 10.762], [10.947, 6.468, 6.433], [10.966, 6.504, 3.477], [2.976, 0.798, 7.89], [3.35, 2.52, 10.057], [4.985, 4.81, 5.462], [5.244, 5.294, 8.059], [0.151, 9.097, 2.894], [2.743, 1.843, 2.348], [3.358, 5.497, 0.563], [3.978, 10.13, 5.662], [0.66, 4.346, 5.23], [2.825, 2.919, 4.749], [9.62, 4.413, 1.502], [8.773, 10.039, 0.664], [3.878, 7.467, 5.577], [5.279, 3.07, 0.298], [6.988, 3.388, 4.688], [0.722, 1.526, 9.21], [7.118, 5.572, 9.77], [9.314, 4.758, 4.723], [7.67, 7.921, 2.007], [10.792, 0.388, 3.47], [1.972, 8.863, 6.721], [7.383, 0.862, 8.106], [4.94, 2.896, 7.434], [7.251, 4.88, 2.688], [6.725, 7.174, 5.719], [4.223, 11.315, 3.184], [11.267, 2.484, 1.85], [11.062, 9.673, 5.584], [1.343, 7.266, 1.698], [4.572, 3.8, 2.817], [9.655, 6.656, 8.803], [5.326, 1.16, 9.739], [4.53, 7.044, 10.101], [9.696, 1.985, 8.507], [5.642, 6.047, 0.822], [9.065, 2.426, 3.393], [9.172, 0.959, 1.404], [0.55, 4.749, 0.449], [3.749, 8.135, 0.93], [2.274, 10.587, 1.557], [7.004, 0.365, 4.249], [7.69, 4.618, 7.341], [3.144, 8.903, 3.48], [10.486, 2.912, 10.816], [5.511, 6.35, 3.407]], "Si": [[0.594, 9.612, 6.926], [3.557, 8.751, 6.484], [4.441, 1.9, 11.046], [3.272, 0.346, 1.92], [4.44, 4.324, 6.861], [6.763, 4.521, 8.642], [7.36, 8.153, 6.775], [1.805, 3.493, 5.907], [4.182, 9.959, 4.056], [10.179, 1.508, 2.528], [10.677, 1.691, 9.786], [11.273, 7.606, 2.365], [8.824, 1.188, 7.411], [8.692, 8.412, 0.839], [1.411, 1.072, 7.803], [10.857, 3.682, 0.768], [10.327, 7.361, 7.564], [6.928, 1.482, 9.519], [8.946, 0.092, 0.082], [2.983, 3.22, 3.177], [4.294, 6.861, 0.19]]}}, "structure_relaxed_by_dft": {"cubic_cell_side_angstrom": 11.434, "positions_angstrom": {"Al": [[9.248, 9.809, 6.047], [4.058, 1.898, 8.554], [5.81, 4.571, 3.941], [10.931, 5.572, 4.95], [7.766, 1.813, 4.496], [8.214, 3.957, 5.873], [2.456, 8.844, 1.881], [5.321, 7.427, 4.699], [1.757, 5.507, 1.381], [10.675, 10.167, 3.879], [8.834, 4.221, 3.019], [4.785, 4.462, 1.137], [7.166, 10.119, 4.432], [5.189, 7.14, 8.547], [6.736, 6.49, 2.148], [8.122, 6.921, 9.539]], "O": [[2.094, 4.453, 2.698], [2.808, 4.346, 6.918], [10.188, 0.29, 10.49], [8.937, 9.795, 4.264], [11.178, 8.678, 7.963], [1.148, 2.244, 6.71], [8.602, 2.186, 6.102], [10.144, 7.764, 1.207], [6.925, 3.09, 9.385], [9.43, 11.27, 6.888], [7.299, 9.677, 6.205], [5.697, 9.164, 4.008], [0.706, 11.116, 7.402], [9.018, 8.158, 6.786], [4.165, 0.663, 0.585], [6.941, 7.71, 8.298], [4.43, 8.499, 7.802], [8.132, 7.902, 10.89], [7.654, 0.766, 10.76], [10.94, 6.475, 6.418], [10.975, 6.491, 3.463], [2.977, 0.78, 7.901], [3.351, 2.523, 10.048], [4.992, 4.818, 5.463], [5.248, 5.293, 8.053], [0.146, 9.096, 2.898], [2.744, 1.844, 2.34], [3.364, 5.495, 0.577], [3.971, 10.123, 5.65], [0.65, 4.338, 5.226], [2.822, 2.913, 4.746], [9.609, 4.415, 1.501], [8.771, 10.034, 0.666], [3.869, 7.46, 5.578], [5.279, 3.069, 0.305], [6.982, 3.387, 4.684], [0.729, 1.527, 9.213], [7.11, 5.567, 9.776], [9.305, 4.763, 4.717], [7.671, 7.919, 2.021], [10.784, 0.4, 3.487], [1.969, 8.865, 6.722], [7.372, 0.867, 8.096], [4.929, 2.894, 7.433], [7.24, 4.874, 2.682], [6.722, 7.158, 5.714], [4.224, 11.301, 3.17], [11.265, 2.496, 1.857], [11.049, 9.664, 5.581], [1.346, 7.273, 1.683], [4.565, 3.803, 2.82], [9.644, 6.649, 8.801], [5.322, 1.157, 9.733], [4.524, 7.021, 10.088], [9.692, 1.983, 8.498], [5.65, 6.045, 0.819], [9.054, 2.433, 3.393], [9.177, 0.964, 1.405], [0.554, 4.755, 0.446], [3.766, 8.135, 0.935], [2.262, 10.58, 1.546], [7.009, 0.355, 4.231], [7.691, 4.612, 7.338], [3.128, 8.895, 3.471], [10.471, 2.913, 10.811], [5.5, 6.345, 3.4]], "Si": [[0.587, 9.61, 6.925], [3.552, 8.751, 6.483], [4.441, 1.898, 11.041], [3.269, 0.344, 1.911], [4.438, 4.326, 6.858], [6.763, 4.518, 8.642], [7.351, 8.143, 6.773], [1.803, 3.495, 5.903], [4.177, 9.944, 4.044], [10.174, 1.519, 2.536], [10.672, 1.693, 9.78], [11.272, 7.607, 2.359], [8.816, 1.186, 7.404], [8.689, 8.41, 0.843], [1.413, 1.069, 7.805], [10.849, 3.689, 0.766], [10.319, 7.355, 7.561], [6.924, 1.479, 9.515], [8.944, 0.094, 0.086], [2.978, 3.221, 3.173], [4.299, 6.856, 0.189]]}}, "run_times": ["melt and quench on the learned potential PET-MAD-S 1.6 (with VASP's single points, to correct its pressure), 6 runs (98 to 103 atoms): 2,719 to 3,945 s each on 4 vCPUs (Intel Xeon).", "r²SCAN+rVV10 relaxation in VASP, 6 runs (98 to 103 atoms): 172 to 401 s each on 16 vCPUs (AMD EPYC, Intel Xeon).", "r²SCAN response to a field in VASP, 4 runs (98 to 103 atoms): 1,221 to 1,732 s each on 16 vCPUs (AMD EPYC).", "r²SCAN+rVV10 force constants in VASP, 4 runs (98 to 103 atoms): 398 to 579 s each on 16 vCPUs (AMD EPYC, Intel Xeon).", "r²SCAN+rVV10 elastic constants in VASP, 6 runs (98 to 103 atoms): 615 to 995 s each on 16 vCPUs (AMD EPYC, Intel Xeon).", "HSE06 levels in VASP, 4 runs (98 to 103 atoms): 61 to 290 s each on 16 vCPUs (AMD EPYC, Intel Xeon).", "r²SCAN optical spectrum in VASP, 4 runs (98 to 103 atoms): 376 to 1,149 s each on 16 vCPUs (AMD EPYC, Intel Xeon).", "r²SCAN response to a field in VASP (again, by damped steps, as the Born charges had missed their sum rule), 2 runs (98 to 103 atoms): 1,344 to 1,380 s each on 16 vCPUs (AMD EPYC, Intel Xeon)."]}